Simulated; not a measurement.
{"formula": "TaPtGa", "space_group": "F-43m", "property": "Seebeck coefficient against doping and temperature", "of": {"carriers": "electrons"}, "method": {"name": "Boltzmann equation at a constant relaxation time, on HSE06's bands with spin–orbit coupling, as our own script fitted them to its levels and r²SCAN's", "program": "The DFT code and BoltzTraP2 26.3.1", "known_error": "In our only tests with gaps over 1 eV in r²SCAN, on three oxides and TiCoSb, whose gaps reach 2.2 eV, it fell short of all 14 measured coefficients, typically by a third."}, "notes": ["BoltzTraP2 interpolated the bands from 232 k-points that symmetry leaves distinct, and misses further points near the edges by about 3 meV.", "In an intermetallic compound of a transition metal, HSE06 can make the gap far too wide.", "Each mass is that of one parabolic band with as many electrons and the same conductivity or Seebeck coefficient.", "While one sign of carrier conducts, the coefficient depends on how the relaxation time changes with energy, and not on its length. The second set of values has scattering in proportion to the density of states, which in doped crystals missed measurements by more, nearly always falling short, and sometimes had the wrong sign.", "Doping only moves the Fermi level in the static crystal's bands, which is crude at 10²¹ per cm³. Phonon drag and polarons are left out, and whether the crystal can be so doped or so heated isn't calculated.", "The remaining notes are on the crystal's structure and ground state.", "In an intermetallic compound, boride, carbide or silicide of a transition metal, the gap in r²SCAN can be too wide as well as too narrow.", "With spin–orbit coupling a gap in r²SCAN is usually too narrow, so it needn't be nearer the real one than the gap without."], "caution": "Some of these results are doubtful; see the notes after them.", "values": {"net_doping_per_cm3": [1e+18, 1e+19, 1e+20, 1e+21], "seebeck_coefficient_microvolt_per_K": {"300 K": [-453, -259, -96, -39], "600 K": [-551, -355, -175, -83], "900 K": [-626, -429, -244, -124]}, "seebeck_coefficient_with_scattering_by_density_of_states_microvolt_per_K": {"300 K": [-399, -206, -49, 7], "600 K": [-484, -287, -105, -1], "900 K": [-540, -343, -154, -20]}, "conductivity_over_relaxation_time_1e18_per_ohm_m_s": {"300 K": [0.08, 0.79, 6.9, 38], "600 K": [0.066, 0.66, 5.9, 37], "900 K": [0.054, 0.54, 5.0, 36]}, "undoped_seebeck_coefficient_microvolt_per_K": {"900 K": -95}, "undoped_seebeck_coefficient_with_scattering_by_density_of_states_microvolt_per_K": {"900 K": -598}, "undoped_conductivity_over_relaxation_time_1e18_per_ohm_m_s": {"900 K": 0.0016}, "undoped_carriers_of_each_sign_per_cm3": {"900 K": 1.7e+16}, "fermi_level_above_the_conduction_band_bottom_eV": {"300 K": [-0.07, -0.01, 0.09, 0.32], "600 K": [-0.21, -0.08, 0.06, 0.3], "900 K": [-0.37, -0.19, 0.0, 0.27]}, "conductivity_mass_in_electron_masses": {"300 K": [0.35, 0.36, 0.41, 0.74], "600 K": [0.43, 0.43, 0.48, 0.75], "900 K": [0.52, 0.52, 0.56, 0.79]}, "seebeck_mass_in_electron_masses": {"300 K": [0.73, 0.73, 0.74, 1.3], "600 K": [0.78, 0.79, 0.83, 1.4], "900 K": [0.93, 0.94, 1.0, 1.6]}, "highest_power_factor_over_relaxation_time_1e10_W_per_m_K2_s": {"300 K": 7.0, "600 K": 25, "900 K": 55}, "doping_at_that_power_factor_per_cm3": {"300 K": 4e+19, "600 K": 1e+21, "900 K": 1e+21}, "seebeck_coefficient_at_that_power_factor_microvolt_per_K": {"300 K": -145, "600 K": -83, "900 K": -124}, "with_a_coefficient_of_at_least_100_microvolt_per_K": {"highest_power_factor_over_relaxation_time_1e10_W_per_m_K2_s": {"600 K": 20}, "doping_at_that_power_factor_per_cm3": {"600 K": 4e+20}, "seebeck_coefficient_at_that_power_factor_microvolt_per_K": {"600 K": -100}}, "gap_of_these_bands_eV": 1.49}, "structure": {"cell": {"a": 6.018}, "sites": [["Ta", "4a", 0, 0, 0], ["Pt", "4c", 0.25, 0.25, 0.25], ["Ga", "4b", 0.5, 0.5, 0.5]], "relaxed_in": "r²SCAN", "starting_structure": "a calculated one from the Open Quantum Materials Database"}, "ground_state": {"method": "r²SCAN", "program": "dft", "energy_above_hull_meV_per_atom": 0, "magnetic_order": "none"}, "notes_on_the_results": {"notes": ["The bands are r²SCAN's, corrected by a fit to HSE06's own levels at 58 k-points. Near the edges the fit misses a point that is left out of it by about 2 meV, on average.", "The bands have a gap of 1.49 eV, against a gap of 1.09 eV in r²SCAN with spin–orbit coupling.", "Within 0.3 eV of their bottom, the conduction bands have minima at X (3 valleys). Valleys with a barrier of under 15 meV between them count as one.", "The undoped values hang on the gap, and the coefficient above all on the assumption that electrons and holes have the same relaxation time. At 900 K they hold only for a perfect crystal, since a real one's defects can outnumber so few carriers. At 300 and 600 K the gap is too wide for the sums to give them.", "The highest power factor is sought among the dopings of 10¹⁷ to 10²¹ per cm³ that give the coefficient the carriers' own sign, and leave the Fermi level within 0.5 eV of the gap. At 600 and 900 K it is still rising at one of those limits. At 600 K its coefficient is under 100 μV/K in size, so the carriers' own conduction of heat would leave a poor thermoelectric."]}, "run_times": {"this_property": ["r²SCAN+SOC single point with band energies, 8 runs (3 atoms, 6×6×6 k-mesh): from 7 s (bands at 7 k-points) to 14 s (bands at 92 k-points) on 4 vCPUs (AMD EPYC), summing to 74 s.", "Gaussian-process model of a hybrid's correction to the bands, 3 runs: 2 s each on 4 vCPUs (AMD EPYC), summing to 6 s.", "HSE06+SOC single point with band energies, 2 runs (3 atoms, 5×5×5 k-mesh, light settings): 22 s (bands at 20 k-points) and 30 s (bands at 28 k-points) on 16 vCPUs (AMD EPYC).", "BoltzTraP2, band interpolation and Boltzmann transport (3 atoms, 10 bands, 232 irreducible k-points): 34 s on 4 vCPUs (AMD EPYC).", "BoltzTraP2, band interpolation and search for valleys (3 atoms, 10 bands, 232 irreducible k-points): 39 s on 4 vCPUs (AMD EPYC).", "Together these used 24 vCPU-minutes."]}}